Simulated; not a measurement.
{"formula": "FeNiAl2", "space_group": "P4/mmm", "property": "Bader charges", "method": {"name": "r²SCAN, with Bader's analysis of the density", "program": "our DFT code", "known_error": "In our tests on over 100 crystals, our DFT code's and VASP's mean charges of an element differed by 0.01 e in the median, and by about 0.3 e at most, in perchlorates, where our DFT code's match a calculation with all the electrons."}, "notes": ["A Bader charge is not an oxidation state: in a salt it's usually smaller, and in an alloy it also counts how the atoms share the space.", "Our own script averages the atoms' charges, and gives any maximum of the density on a bond between two like atoms of a non-metal or metalloid to those atoms.", "Electrons between the atoms, as in an electride, count as an atom's unless the density has a maximum there.", "The remaining notes are on the crystal's structure and ground state.", "r²SCAN puts the magnetic metals Cr, Fe and Co too low in energy beside many of their compounds, so one that has been made can seem unstable, most of all where that element is among its competing phases.", "r²SCAN can give a metal moments that are too large, or that the real one lacks, and can choose the wrong order."], "values": {"mean_charges_e": {"Fe": -1.84, "Ni": -1.73, "Al": 1.79}, "mean_basin_volumes_Å3": {"Fe": 18.2, "Ni": 17.3, "Al": 6.0}}, "structure": {"cell": {"a": 4.057, "c": 2.89}, "sites": [["Fe", "1a", 0, 0, 0], ["Ni", "1c", 0.5, 0.5, 0], ["Al", "2e", 0, 0.5, 0.5]], "relaxed_in": "r²SCAN", "starting_structure": "a calculated one from the Open Quantum Materials Database"}, "ground_state": {"method": "r²SCAN", "program": "our DFT code", "energy_above_hull_meV_per_atom": 14, "magnetic_order": "antiferromagnetic"}, "run_times": {"this_property": ["Our DFT code, r²SCAN single point with Bader charges (8 atoms, 864 k-points, spin-polarised): 44 s on 4 vCPUs (AMD EPYC)."]}}